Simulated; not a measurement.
{"formula": "FeGeSi30", "space_group": "P1", "property": "refractive index and optical absorption", "method": {"name": "r²SCAN by independent particles, moved to HSE06's gap, without excitons, local fields, phonons or spin–orbit coupling", "program": "dft", "known_error": "In our tests on 54 crystals with direct gaps over 1.2 eV, it missed the refractive index measured below the gap by 3% on average, while Abbe numbers were about a quarter too high, and absorption near the edge was often only half the measured."}, "notes": ["But for a few atoms, the crystal's cell is nearly 16 copies of a smaller one. The smaller cell's bands and phonon branches are folded into this one's zone, so a gap may be direct, or a state or mode lie at Γ, only by that folding.", "The onsets share the error of HSE06's gap. In our tests on eight compounds of Cr, Fe, Co or Ni without moments, HSE06's gap was always wider than the measured one, by 0.5 to 2.3 eV, about as much as it lay above plain r²SCAN's.", "Coordinates of k are in the reciprocal axes of the conventional cell.", "The remaining notes are on the crystal's structure and ground state.", "r²SCAN puts the magnetic metals Cr, Fe and Co too low in energy beside many of their compounds, so one that has been made can seem unstable, most of all where that element is among its competing phases.", "In an intermetallic compound, boride, carbide or silicide of a transition metal, the gap in r²SCAN can be too wide as well as too narrow."], "caution": "Some of these results are doubtful; see the notes after them.", "structure": {"cell": {"a": 8.589, "b": 9.408, "c": 9.41, "alpha": 70.52, "beta": 68.58, "gamma": 68.6}, "sites": [["Fe", "1a", -0.0001, -0.0002, 0], ["Ge", "1a", 0.7508, 0.6888, 0.1863], ["Si", "1a", 0.0006, 0.2464, 0.2497], ["Si", "1a", 0.0024, 0.4961, 0.2509], ["Si", "1a", 0.2392, 0.8195, 0.0596], ["Si", "1a", 0.248, 0.0615, 0.5653], ["Si", "1a", 0.2476, 0.5604, 0.8144], ["Si", "1a", 0.2472, 0.8133, 0.3109], ["Si", "1a", 0.2478, 0.5639, 0.0627], ["Si", "1a", 0.249, 0.3091, 0.8139], ["Si", "1a", 0.2503, 0.0606, 0.314], ["Si", "1a", 0.2498, 0.3112, 0.5634], ["Si", "1a", 0.4957, 0.6248, 0.3765], ["Si", "1a", 0.4974, 0.6243, 0.6259], ["Si", "1a", 0.4969, 0.875, 0.8743], ["Si", "1a", 0.499, 0.3759, 0.1251], ["Si", "1a", 0.4992, 0.8746, 0.6237], ["Si", "1a", 0.4996, 0.1235, 0.876], ["Si", "1a", 0.5007, 0.1254, 0.1249], ["Si", "1a", 0.5001, 0.3739, 0.3757], ["Si", "1a", 0.7487, 0.4367, 0.6874], ["Si", "1a", 0.7483, 0.6857, 0.935], ["Si", "1a", 0.7502, 0.1857, 0.6905], ["Si", "1a", 0.7507, 0.9377, 0.4362], ["Si", "1a", 0.7506, 0.1861, 0.4395], ["Si", "1a", 0.7502, 0.434, 0.9374], ["Si", "1a", 0.7597, 0.9439, 0.1798], ["Si", "1a", 0.9992, 0.75, 0.5002], ["Si", "1a", 0.9987, 0.75, 0.7514], ["Si", "1a", 0.9993, 0.9986, 0.761], ["Si", "1a", 0.9995, 0.2391, 0.0003], ["Si", "1a", 0.9998, 0.4987, 0.5011]], "relaxed_in": "r²SCAN", "starting_structure": "a calculated one from the Open Quantum Materials Database"}, "values": {"refractive_index_at_long_wavelengths": 3.71, "electronic_permittivity": 13.7, "refractive_index_at_589_nm": 4.42, "refractive_index_at_589_nm_by_polarisation": {"at 26° from a": 4.26, "at 51° from c": 4.39, "at 30° from b": 4.63}, "birefringence_at_long_wavelengths": 0.043, "birefringence_at_589_nm": 0.367, "abbe_number": null, "onset_of_direct_absorption_at_1_per_μm_eV": 1.52, "onset_above_band_gap_eV": 0.29, "onset_of_direct_absorption_at_10_per_μm_eV": 1.73, "direct_absorption_at_589_nm_per_μm": 28, "efficiency_of_an_ideal_solar_cell_0.5_μm_thick_by_direct_absorption_percent": 25.8}, "ground_state": {"method": "r²SCAN", "program": "dft", "energy_above_hull_meV_per_atom": 107, "magnetic_order": "none"}, "notes_on_the_results": {"notes": ["Every transition is moved up by 0.48 eV, which makes the least direct gap 1.24 eV, as in HSE06. That is also its band gap, to within 0.02 eV.", "The transition across r²SCAN's least direct gap, at the zone-boundary point k = (0, 0.5, 0), is weak: its Kane energy 2|p|²/m is 0.01 eV, as a mean over polarisations. The first transition at that point whose mean Kane energy is 1 eV or more lies 0.81 eV higher.", "Some polarisation reaches 1 per μm at 1.44 eV, and at 1.55 eV all of them do, a spread of 0.12 eV. The first polarisation lies at 33° from c and the last at 51° from b, 87° apart.", "Up to 8 eV, the mean ε₂, smoothed, has peaks of 15 at 2.4 eV and 35 at 4.7 eV.", "Light of 589 nm lies above the direct gap, so the index there is the real part of a complex one, which we haven't tested and which can change fast with the wavelength. The mean index doesn't rise from 656 nm to 486, where it is 4.49 and 3.30, so it has no Abbe number.", "Sunlight (AM1.5G) offers 38.8 mA/cm² above the band gap of 1.22 eV, of which a film 500 nm thick on a mirror, with no reflection at its front, absorbs 30.3. With only the radiative loss of a perfect absorber with that gap, a film's efficiency would be 25.8%.", "If this gap lies between the filled and the empty d levels of Fe, HSE06 may overstate it, since in pyrite it sets such levels over 1 eV farther apart than GW does (Zhang and Jiang, 2021, Front. Chem. 9, 747972). The onsets would then be too high, and the index too low."]}, "run_times": {"this_property": ["HSE06 single point with band energies (32 atoms, 18 k-points, bands at 7 k-points): 54 s on 32 vCPUs (AMD EPYC).", "r²SCAN single point with independent-particle optics, 2 runs (32 atoms, 60 k-points): 38 s (1 k-point for the optics, 50 empty bands) and 30 min (128 empty bands) on 16 vCPUs (AMD EPYC).", "Together these used 8.8 vCPU-hours."]}}